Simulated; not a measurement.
{"material": "amorphous Ga₀.₇Ta₀.₃O₁.₈ on GaN", "family": "amorphous insulators on GaN and silicon carbide", "design": {"channel": "GaN", "host": "Ga", "guest": "Ta", "share": 0.3, "nitrogen": 0}, "what": "one periodic stack of amorphous Ga₀.₇Ta₀.₃O₁.₈ and GaN(0001), with two interfaces", "formula": "Ga148Ta12H18N120O81", "method": "Quenched from the melt with the learned potential PET-MAD, and partly relaxed in r²SCAN with the channel's inner planes held. The barriers use this stack's line-up, HSE06 edges for the channel, and dielectric-dependent PBE0 edges for the vibrating glass. The channel is two mirrored halves, whose backs are capped with hydrogen and face each other across a gap.", "check_against_measurements": {"summary": "Barriers for holes were compared with 18 photoemission values from three groups, mostly of simple oxides on GaN. A change of insulator within one group's values was 0.63 eV off, against 1.03 eV for predicting no change, but among the metal oxides alone it was hardly better than predicting no change. Barriers for electrons failed the same check (1.6 eV off, no better than no change), and oxynitrides, the interface's own dipole and the other properties are unchecked.", "properties": {"barrier for holes": {"bar": "missed, with an error in a change of 0.63 eV, where 0.5 was allowed and predicting no change gives 1.03", "least_change_taken_as_resolved": "0.65 eV"}}, "failed": {"barrier for electrons": "an error in a change of 1.63 eV, against a bar of 0.50 and 1.60 for predicting no change"}}, "caveats": ["The hybrid's gaps of these glasses can miss those of real films by about 2 eV either way. Silica's is 9.9 eV against a measured 8.9 (Afanas'ev and Stesmans, 2000), and MgO's barriers on GaN are 2.3 eV for holes and 0.1 for electrons, against a measured 1.2 and 2.8 (Supardan and colleagues, 2019)."], "caution": "Some of these results are doubtful; see the notes after them.", "against_photoemission": "This very pair wasn't compared. In the check's Ga₂O₃ on GaN, the insulator's conduction edge over the channel's valence edge is 0.38 eV below one group's measured value, and the barrier for holes is within 0.1 eV of one group's measured value. This design may miss by another amount.", "quench_ps": 13.8, "barriers_ev": {"electrons": 1.666, "holes": 0.833}, "r2scan_gap_at_one_k_point_ev": 1.843, "largest_force_left_ev_angstrom": 0.123, "structure_from_learned_potential": {"lattice_angstrom": [[9.567, 5.524, 0.0], [-9.567, 5.524, 0.0], [0.0, 0.0, 46.331]], "sites_fractional": [["Ga", 0.009, 0.5046, 0.6037], ["Ga", 0.1731, 0.8357, 0.6049], ["Ga", 0.0015, 0.993, 0.6061], ["Ga", 0.1693, 0.3333, 0.6036], ["Ga", 0.3375, 0.6668, 0.6038], ["Ga", 0.3386, 0.1699, 0.6063], ["Ga", 0.5031, 0.4978, 0.6048], ["Ga", 0.6678, 0.8292, 0.6035], ["Ga", 0.5039, 0.997, 0.6057], ["Ga", 0.6782, 0.3342, 0.6061], ["Ga", 0.8373, 0.6614, 0.6067], ["Ga", 0.8407, 0.1611, 0.608], ["N", 0.1741, 0.6716, 0.5903], ["N", 0.3394, 0.003, 0.5921], ["N", 0.1681, 0.1631, 0.5924], ["N", 0.3369, 0.4993, 0.591], ["N", 0.5038, 0.8334, 0.5905], ["N", 0.5082, 0.332, 0.5922], ["N", 0.6719, 0.6633, 0.592], ["N", 0.8376, 0.9978, 0.5919], ["N", 0.6739, 0.163, 0.5937], ["N", 0.8394, 0.5004, 0.5907], ["N", 0.0034, 0.8288, 0.5919], ["N", 0.9988, 0.3304, 0.5919], ["Ga", 0.1675, 0.6676, 0.5488], ["Ga", 0.3342, 0.0005, 0.5498], ["Ga", 0.1668, 0.1654, 0.5498], ["Ga", 0.334, 0.5003, 0.5491], ["Ga", 0.5002, 0.8336, 0.549], ["Ga", 0.5013, 0.3328, 0.5499], ["Ga", 0.6678, 0.666, 0.5496], ["Ga", 0.8343, 0.0005, 0.5497], ["Ga", 0.6681, 0.1663, 0.5504], ["Ga", 0.8337, 0.5004, 0.5493], ["Ga", 0.0001, 0.8322, 0.5498], ["Ga", 0.9988, 0.3324, 0.5496], ["N", 0.0, 0.5, 0.5357], ["N", 0.1667, 0.8333, 0.5357], ["N", 0.0, 0.0, 0.5357], ["N", 0.1667, 0.3333, 0.5357], ["N", 0.3333, 0.6667, 0.5357], ["N", 0.3333, 0.1667, 0.5357], ["N", 0.5, 0.5, 0.5357], ["N", 0.6667, 0.8333, 0.5357], ["N", 0.5, 0.0, 0.5357], ["N", 0.6667, 0.3333, 0.5357], ["N", 0.8333, 0.6667, 0.5357], ["N", 0.8333, 0.1667, 0.5357], ["Ga", 0.0, 0.5, 0.4935], ["Ga", 0.1667, 0.8333, 0.4935], ["Ga", 0.0, 0.0, 0.4935], ["Ga", 0.1667, 0.3333, 0.4935], ["Ga", 0.3333, 0.6667, 0.4935], ["Ga", 0.3333, 0.1667, 0.4935], ["Ga", 0.5, 0.5, 0.4935], ["Ga", 0.6667, 0.8333, 0.4935], ["Ga", 0.5, 0.0, 0.4935], ["Ga", 0.6667, 0.3333, 0.4935], ["Ga", 0.8333, 0.6667, 0.4935], ["Ga", 0.8333, 0.1667, 0.4935], ["N", 0.1667, 0.6667, 0.4797], ["N", 0.3333, 1.0, 0.4797], ["N", 0.1667, 0.1667, 0.4797], ["N", 0.3333, 0.5, 0.4797], ["N", 0.5, 0.8333, 0.4797], ["N", 0.5, 0.3333, 0.4797], ["N", 0.6667, 0.6667, 0.4797], ["N", 0.8333, 1.0, 0.4797], ["N", 0.6667, 0.1667, 0.4797], ["N", 0.8333, 0.5, 0.4797], ["N", 0.0, 0.8333, 0.4797], ["N", 1.0, 0.3333, 0.4797], ["Ga", 0.1667, 0.6667, 0.4374], ["Ga", 0.3333, 1.0, 0.4374], ["Ga", 0.1667, 0.1667, 0.4374], ["Ga", 0.3333, 0.5, 0.4374], ["Ga", 0.5, 0.8333, 0.4374], ["Ga", 0.5, 0.3333, 0.4374], ["Ga", 0.6667, 0.6667, 0.4374], ["Ga", 0.8333, 1.0, 0.4374], ["Ga", 0.6667, 0.1667, 0.4374], ["Ga", 0.8333, 0.5, 0.4374], ["Ga", 0.0, 0.8333, 0.4374], ["Ga", 1.0, 0.3333, 0.4374], ["N", 0.0, 0.5, 0.4236], ["N", 0.1667, 0.8333, 0.4236], ["N", 0.0, 0.0, 0.4236], ["N", 0.1667, 0.3333, 0.4236], ["N", 0.3333, 0.6667, 0.4236], ["N", 0.3333, 0.1667, 0.4236], ["N", 0.5, 0.5, 0.4236], ["N", 0.6667, 0.8333, 0.4236], ["N", 0.5, 0.0, 0.4236], ["N", 0.6667, 0.3333, 0.4236], ["N", 0.8333, 0.6667, 0.4236], ["N", 0.8333, 0.1667, 0.4236], ["Ga", 0.0, 0.5, 0.3814], ["Ga", 0.1667, 0.8333, 0.3814], ["Ga", 0.0, 0.0, 0.3814], ["Ga", 0.1667, 0.3333, 0.3814], ["Ga", 0.3333, 0.6667, 0.3814], ["Ga", 0.3333, 0.1667, 0.3814], ["Ga", 0.5, 0.5, 0.3814], ["Ga", 0.6667, 0.8333, 0.3814], ["Ga", 0.5, 0.0, 0.3814], ["Ga", 0.6667, 0.3333, 0.3814], ["Ga", 0.8333, 0.6667, 0.3814], ["Ga", 0.8333, 0.1667, 0.3814], ["N", 0.1667, 0.6667, 0.3675], ["N", 0.3333, 1.0, 0.3675], ["N", 0.1667, 0.1667, 0.3675], ["N", 0.3333, 0.5, 0.3675], ["N", 0.5, 0.8333, 0.3675], ["N", 0.5, 0.3333, 0.3675], ["N", 0.6667, 0.6667, 0.3675], ["N", 0.8333, 1.0, 0.3675], ["N", 0.6667, 0.1667, 0.3675], ["N", 0.8333, 0.5, 0.3675], ["N", 0.0, 0.8333, 0.3675], ["N", 1.0, 0.3333, 0.3675], ["H", 0.3333, 1.0, 0.3455], ["H", 0.1667, 0.1667, 0.3455], ["H", 0.3333, 0.5, 0.3455], ["H", 0.5, 0.8333, 0.3455], ["H", 0.6667, 0.6667, 0.3455], ["H", 0.6667, 0.1667, 0.3455], ["H", 0.8333, 0.5, 0.3455], ["H", 0.0, 0.8333, 0.3455], ["H", 1.0, 0.3333, 0.3455], ["Ga", 0.9994, 0.5002, 0.001], ["Ga", 0.1664, 0.8378, 0.0005], ["Ga", 0.9959, 0.9996, 0.9988], ["Ga", 0.1627, 0.3323, 0.9977], ["Ga", 0.3254, 0.6613, 0.0001], ["Ga", 0.3285, 0.1645, 0.9989], ["Ga", 0.4987, 0.4955, 0.0014], ["Ga", 0.6623, 0.8283, 0.0027], ["Ga", 0.4979, 0.994, 0.001], ["Ga", 0.6614, 0.3264, 0.9999], ["Ga", 0.8346, 0.6639, 0.0032], ["Ga", 0.8318, 0.1647, 0.9998], ["N", 0.1646, 0.6694, 0.0145], ["N", 0.3345, 0.0016, 0.0134], ["N", 0.1635, 0.1671, 0.013], ["N", 0.3306, 0.4963, 0.013], ["N", 0.4934, 0.8266, 0.0147], ["N", 0.4965, 0.3277, 0.014], ["N", 0.6654, 0.6621, 0.0151], ["N", 0.8297, 0.9976, 0.0138], ["N", 0.6646, 0.1624, 0.0138], ["N", 0.8285, 0.4923, 0.0141], ["N", 0.9985, 0.8358, 0.0146], ["N", 0.9974, 0.3317, 0.0136], ["Ga", 0.1668, 0.6676, 0.0562], ["Ga", 0.3336, 0.0006, 0.0558], ["Ga", 0.1665, 0.1672, 0.0552], ["Ga", 0.3325, 0.4991, 0.0556], ["Ga", 0.4988, 0.8322, 0.0565], ["Ga", 0.4995, 0.332, 0.056], ["Ga", 0.6664, 0.6658, 0.0568], ["Ga", 0.8338, 0.0003, 0.056], ["Ga", 0.6669, 0.1663, 0.056], ["Ga", 0.8327, 0.4982, 0.0563], ["Ga", 0.0004, 0.8347, 0.0563], ["Ga", 0.0001, 0.333, 0.0558], ["N", 0.0, 0.5, 0.0699], ["N", 0.1667, 0.8333, 0.0699], ["N", 0.0, 0.0, 0.0699], ["N", 0.1667, 0.3333, 0.0699], ["N", 0.3333, 0.6667, 0.0699], ["N", 0.3333, 0.1667, 0.0699], ["N", 0.5, 0.5, 0.0699], ["N", 0.6667, 0.8333, 0.0699], ["N", 0.5, 0.0, 0.0699], ["N", 0.6667, 0.3333, 0.0699], ["N", 0.8333, 0.6667, 0.0699], ["N", 0.8333, 0.1667, 0.0699], ["Ga", 0.0, 0.5, 0.1121], ["Ga", 0.1667, 0.8333, 0.1121], ["Ga", 0.0, 0.0, 0.1121], ["Ga", 0.1667, 0.3333, 0.1121], ["Ga", 0.3333, 0.6667, 0.1121], ["Ga", 0.3333, 0.1667, 0.1121], ["Ga", 0.5, 0.5, 0.1121], ["Ga", 0.6667, 0.8333, 0.1121], ["Ga", 0.5, 0.0, 0.1121], ["Ga", 0.6667, 0.3333, 0.1121], ["Ga", 0.8333, 0.6667, 0.1121], ["Ga", 0.8333, 0.1667, 0.1121], ["N", 0.1667, 0.6667, 0.1259], ["N", 0.3333, 1.0, 0.1259], ["N", 0.1667, 0.1667, 0.1259], ["N", 0.3333, 0.5, 0.1259], ["N", 0.5, 0.8333, 0.1259], ["N", 0.5, 0.3333, 0.1259], ["N", 0.6667, 0.6667, 0.1259], ["N", 0.8333, 1.0, 0.1259], ["N", 0.6667, 0.1667, 0.1259], ["N", 0.8333, 0.5, 0.1259], ["N", 0.0, 0.8333, 0.1259], ["N", 1.0, 0.3333, 0.1259], ["Ga", 0.1667, 0.6667, 0.1682], ["Ga", 0.3333, 1.0, 0.1682], ["Ga", 0.1667, 0.1667, 0.1682], ["Ga", 0.3333, 0.5, 0.1682], ["Ga", 0.5, 0.8333, 0.1682], ["Ga", 0.5, 0.3333, 0.1682], ["Ga", 0.6667, 0.6667, 0.1682], ["Ga", 0.8333, 1.0, 0.1682], ["Ga", 0.6667, 0.1667, 0.1682], ["Ga", 0.8333, 0.5, 0.1682], ["Ga", 0.0, 0.8333, 0.1682], ["Ga", 1.0, 0.3333, 0.1682], ["N", 0.0, 0.5, 0.182], ["N", 0.1667, 0.8333, 0.182], ["N", 0.0, 0.0, 0.182], ["N", 0.1667, 0.3333, 0.182], ["N", 0.3333, 0.6667, 0.182], ["N", 0.3333, 0.1667, 0.182], ["N", 0.5, 0.5, 0.182], ["N", 0.6667, 0.8333, 0.182], ["N", 0.5, 0.0, 0.182], ["N", 0.6667, 0.3333, 0.182], ["N", 0.8333, 0.6667, 0.182], ["N", 0.8333, 0.1667, 0.182], ["Ga", 0.0, 0.5, 0.2242], ["Ga", 0.1667, 0.8333, 0.2242], ["Ga", 0.0, 0.0, 0.2242], ["Ga", 0.1667, 0.3333, 0.2242], ["Ga", 0.3333, 0.6667, 0.2242], ["Ga", 0.3333, 0.1667, 0.2242], ["Ga", 0.5, 0.5, 0.2242], ["Ga", 0.6667, 0.8333, 0.2242], ["Ga", 0.5, 0.0, 0.2242], ["Ga", 0.6667, 0.3333, 0.2242], ["Ga", 0.8333, 0.6667, 0.2242], ["Ga", 0.8333, 0.1667, 0.2242], ["N", 0.1667, 0.6667, 0.238], ["N", 0.3333, 1.0, 0.238], ["N", 0.1667, 0.1667, 0.238], ["N", 0.3333, 0.5, 0.238], ["N", 0.5, 0.8333, 0.238], ["N", 0.5, 0.3333, 0.238], ["N", 0.6667, 0.6667, 0.238], ["N", 0.8333, 1.0, 0.238], ["N", 0.6667, 0.1667, 0.238], ["N", 0.8333, 0.5, 0.238], ["N", 0.0, 0.8333, 0.238], ["N", 1.0, 0.3333, 0.238], ["H", 0.3333, 1.0, 0.2601], ["H", 0.1667, 0.1667, 0.2601], ["H", 0.3333, 0.5, 0.2601], ["H", 0.5, 0.8333, 0.2601], ["H", 0.6667, 0.6667, 0.2601], ["H", 0.6667, 0.1667, 0.2601], ["H", 0.8333, 0.5, 0.2601], ["H", 0.0, 0.8333, 0.2601], ["H", 1.0, 0.3333, 0.2601], ["Ta", 0.4155, 0.3757, 0.6775], ["O", 0.3024, 0.6044, 0.781], ["O", 0.1507, 0.8585, 0.9613], ["O", 0.0352, 0.86, 0.7499], ["Ta", 0.1046, 0.1168, 0.8122], ["O", 0.2706, 0.741, 0.8681], ["O", 0.4912, 0.5358, 0.7894], ["O", 0.0096, 0.8073, 0.9145], ["O", 0.1809, 0.0079, 0.7991], ["O", 0.2831, 0.5541, 0.9057], ["O", 0.3659, 0.3099, 0.7455], ["Ga", 0.3576, 0.0259, 0.6615], ["O", 0.1926, 0.3048, 0.8026], ["O", 0.5086, 0.8112, 0.908], ["Ga", 0.1464, 0.0026, 0.9351], ["O", 0.535, 0.889, 0.8565], ["Ga", 0.7175, 0.2052, 0.8173], ["O", 0.9117, 0.0191, 0.8131], ["Ga", 0.7449, 0.4069, 0.7415], ["O", 0.0451, 0.5468, 0.6422], ["O", 0.491, 0.9859, 0.6465], ["O", 0.336, 0.9898, 0.7552], ["O", 0.7672, 0.17, 0.8514], ["Ga", 0.1898, 0.6481, 0.8325], ["O", 0.0947, 0.1143, 0.9112], ["Ga", 0.9101, 0.5218, 0.8135], ["O", 0.7423, 0.3584, 0.6437], ["O", 0.4744, 0.2561, 0.6947], ["O", 0.1612, 0.13, 0.8499], ["O", 0.0007, 0.0251, 0.9594], ["Ga", 0.5313, 0.5104, 0.7472], ["O", 0.0357, 0.6815, 0.6862], ["Ga", 0.4261, 0.9435, 0.8336], ["O", 0.5023, 0.5832, 0.8666], ["Ta", 0.1115, 0.5303, 0.7623], ["Ga", 0.9626, 0.952, 0.7304], ["O", 0.1899, 0.7221, 0.749], ["O", 0.1519, 0.4064, 0.7417], ["O", 0.9673, 0.9431, 0.6449], ["Ga", 0.6565, 0.1401, 0.9438], ["O", 0.2842, 0.0399, 0.906], ["O", 0.5824, 0.2184, 0.7458], ["O", 0.1883, 0.8596, 0.6469], ["Ga", 0.6375, 0.8569, 0.7278], ["O", 0.6071, 0.1203, 0.9054], ["O", 0.3413, 0.6904, 0.643], ["Ga", 0.7825, 0.9888, 0.7858], ["O", 0.3948, 0.0678, 0.8568], ["O", 0.5323, 0.6815, 0.7419], ["O", 0.5192, 0.9741, 0.9613], ["Ga", 0.9864, 0.8057, 0.6677], ["O", 0.6323, 0.7864, 0.9639], ["Ga", 0.4991, 0.8292, 0.6642], ["O", 0.6561, 0.9118, 0.6907], ["O", 0.485, 0.4767, 0.6439], ["Ta", 0.4119, 0.6899, 0.8762], ["O", 0.0672, 0.8429, 0.8586], ["Ta", 0.1444, 0.8456, 0.778], ["Ta", 0.1375, 0.4949, 0.9319], ["Ga", 0.008, 0.6922, 0.9446], ["O", 0.3038, 0.5717, 0.8388], ["O", 0.0641, 0.4972, 0.802], ["O", 0.1365, 0.3508, 0.9587], ["O", 0.6725, 0.6713, 0.9118], ["Ta", 0.8735, 0.4887, 0.6695], ["O", 0.2721, 0.8172, 0.8114], ["Ga", 0.8085, 0.9318, 0.6665], ["O", 0.0095, 0.5755, 0.8487], ["O", 0.5305, 0.4865, 0.9618], ["O", 0.3402, 0.7532, 0.6926], ["O", 0.3161, 0.6584, 0.9598], ["Ga", 0.4678, 0.1517, 0.8921], ["O", 0.5114, 0.507, 0.704], ["Ga", 0.683, 0.6611, 0.9484], ["O", 0.0537, 0.6007, 0.9119], ["Ta", 0.9866, 0.6811, 0.8807], ["O", 0.9937, 0.1452, 0.708], ["O", 0.0228, 0.5389, 0.9621], ["O", 0.7689, 0.4413, 0.7021], ["O", 0.2312, 0.3287, 0.6918], ["O", 0.5203, 0.3385, 0.9037], ["Ga", 0.5714, 0.0687, 0.7685], ["O", 0.8382, 0.6594, 0.9633], ["Ga", 0.2074, 0.0141, 0.8688], ["O", 0.9957, 0.6937, 0.7955], ["Ga", 0.1923, 0.6936, 0.6643], ["O", 0.8008, 0.9298, 0.7485], ["O", 0.3227, 0.1734, 0.9587], ["Ga", 0.3258, 0.4815, 0.8081], ["O", 0.5206, 0.9213, 0.7425], ["Ta", 0.9647, 0.1471, 0.9282], ["O", 0.3593, 0.9972, 0.7007], ["O", 0.6506, 0.8264, 0.6428], ["Ga", 0.4969, 0.7053, 0.7798], ["Ga", 0.6161, 0.5364, 0.8857], ["O", 0.1964, 0.0922, 0.7185], ["O", 0.761, 0.1442, 0.7811], ["Ga", 0.4867, 0.8005, 0.9458], ["Ta", 0.3882, 0.149, 0.7287], ["O", 0.8525, 0.6438, 0.647], ["O", 0.8217, 0.16, 0.9594], ["O", 0.8744, 0.1296, 0.6502], ["O", 0.7437, 0.377, 0.8103], ["O", 0.5274, 0.081, 0.8065], ["Ta", 0.0313, 0.2637, 0.6739], ["O", 0.1511, 0.3336, 0.6425], ["O", 0.796, 0.5769, 0.8755], ["O", 0.0088, 0.3273, 0.9131], ["O", 0.6261, 0.2811, 0.9597], ["O", 0.9705, 0.3832, 0.6846], ["Ga", 0.4862, 0.3191, 0.9435], ["Ga", 0.6817, 0.0356, 0.8779], ["O", 0.8089, 0.0421, 0.9056], ["O", 0.8921, 0.8622, 0.6948], ["O", 0.9254, 0.4528, 0.7515], ["O", 0.6041, 0.8659, 0.7969], ["Ta", 0.1669, 0.245, 0.7346], ["Ga", 0.3434, 0.851, 0.7254], ["O", 0.6928, 0.5221, 0.7553], ["O", 0.3459, 0.1727, 0.6464], ["O", 0.0604, 0.118, 0.7624]]}, "structure_after_r2scan": {"lattice_angstrom": [[9.567, 5.524, 0.0], [-9.567, 5.524, 0.0], [0.0, 0.0, 46.331]], "sites_fractional": [["Ga", 0.0074, 0.5061, 0.6039], ["Ga", 0.172, 0.8368, 0.605], ["Ga", 0.9995, 0.9935, 0.6064], ["Ga", 0.1681, 0.3341, 0.6044], ["Ga", 0.3363, 0.6679, 0.604], ["Ga", 0.3369, 0.1708, 0.6062], ["Ga", 0.5018, 0.4986, 0.605], ["Ga", 0.6663, 0.8307, 0.6037], ["Ga", 0.5021, 0.9985, 0.6058], ["Ga", 0.677, 0.3356, 0.6061], ["Ga", 0.8356, 0.6626, 0.6068], ["Ga", 0.8391, 0.1622, 0.608], ["N", 0.1729, 0.6724, 0.5903], ["N", 0.3381, 0.0041, 0.5919], ["N", 0.1663, 0.164, 0.5925], ["N", 0.3353, 0.4999, 0.5912], ["N", 0.5024, 0.8348, 0.5905], ["N", 0.5072, 0.3332, 0.5922], ["N", 0.6702, 0.6646, 0.5921], ["N", 0.8365, 0.9991, 0.5919], ["N", 0.6726, 0.1644, 0.5936], ["N", 0.8384, 0.5019, 0.5907], ["N", 0.002, 0.8298, 0.592], ["N", 0.9984, 0.3319, 0.5923], ["Ga", 0.1675, 0.6679, 0.5489], ["Ga", 0.3341, 0.0007, 0.5498], ["Ga", 0.1664, 0.1657, 0.55], ["Ga", 0.3337, 0.5002, 0.5493], ["Ga", 0.5, 0.8339, 0.5491], ["Ga", 0.5012, 0.333, 0.55], ["Ga", 0.6676, 0.6661, 0.5498], ["Ga", 0.8342, 0.0007, 0.5498], ["Ga", 0.6679, 0.1663, 0.5505], ["Ga", 0.8338, 0.5008, 0.5494], ["Ga", 0.9999, 0.8324, 0.5499], ["Ga", 0.9988, 0.3326, 0.5499], ["N", 0.0, 0.5, 0.5357], ["N", 0.1667, 0.8333, 0.5357], ["N", 0.0, 0.0, 0.5357], ["N", 0.1667, 0.3333, 0.5357], ["N", 0.3333, 0.6667, 0.5357], ["N", 0.3333, 0.1667, 0.5357], ["N", 0.5, 0.5, 0.5357], ["N", 0.6667, 0.8333, 0.5357], ["N", 0.5, 0.0, 0.5357], ["N", 0.6667, 0.3333, 0.5357], ["N", 0.8333, 0.6667, 0.5357], ["N", 0.8333, 0.1667, 0.5357], ["Ga", 0.0, 0.5, 0.4935], ["Ga", 0.1667, 0.8333, 0.4935], ["Ga", 0.0, 0.0, 0.4935], ["Ga", 0.1667, 0.3333, 0.4935], ["Ga", 0.3333, 0.6667, 0.4935], ["Ga", 0.3333, 0.1667, 0.4935], ["Ga", 0.5, 0.5, 0.4935], ["Ga", 0.6667, 0.8333, 0.4935], ["Ga", 0.5, 0.0, 0.4935], ["Ga", 0.6667, 0.3333, 0.4935], ["Ga", 0.8333, 0.6667, 0.4935], ["Ga", 0.8333, 0.1667, 0.4935], ["N", 0.1667, 0.6667, 0.4797], ["N", 0.3333, 1.0, 0.4797], ["N", 0.1667, 0.1667, 0.4797], ["N", 0.3333, 0.5, 0.4797], ["N", 0.5, 0.8333, 0.4797], ["N", 0.5, 0.3333, 0.4797], ["N", 0.6667, 0.6667, 0.4797], ["N", 0.8333, 1.0, 0.4797], ["N", 0.6667, 0.1667, 0.4797], ["N", 0.8333, 0.5, 0.4797], ["N", 0.0, 0.8333, 0.4797], ["N", 1.0, 0.3333, 0.4797], ["Ga", 0.1667, 0.6667, 0.4374], ["Ga", 0.3333, 1.0, 0.4374], ["Ga", 0.1667, 0.1667, 0.4374], ["Ga", 0.3333, 0.5, 0.4374], ["Ga", 0.5, 0.8333, 0.4374], ["Ga", 0.5, 0.3333, 0.4374], ["Ga", 0.6667, 0.6667, 0.4374], ["Ga", 0.8333, 1.0, 0.4374], ["Ga", 0.6667, 0.1667, 0.4374], ["Ga", 0.8333, 0.5, 0.4374], ["Ga", 0.0, 0.8333, 0.4374], ["Ga", 1.0, 0.3333, 0.4374], ["N", 0.0, 0.5, 0.4236], ["N", 0.1667, 0.8333, 0.4236], ["N", 0.0, 0.0, 0.4236], ["N", 0.1667, 0.3333, 0.4236], ["N", 0.3333, 0.6667, 0.4236], ["N", 0.3333, 0.1667, 0.4236], ["N", 0.5, 0.5, 0.4236], ["N", 0.6667, 0.8333, 0.4236], ["N", 0.5, 0.0, 0.4236], ["N", 0.6667, 0.3333, 0.4236], ["N", 0.8333, 0.6667, 0.4236], ["N", 0.8333, 0.1667, 0.4236], ["Ga", 0.0, 0.5, 0.3814], ["Ga", 0.1667, 0.8333, 0.3814], ["Ga", 0.0, 0.0, 0.3814], ["Ga", 0.1667, 0.3333, 0.3814], ["Ga", 0.3333, 0.6667, 0.3814], ["Ga", 0.3333, 0.1667, 0.3814], ["Ga", 0.5, 0.5, 0.3814], ["Ga", 0.6667, 0.8333, 0.3814], ["Ga", 0.5, 0.0, 0.3814], ["Ga", 0.6667, 0.3333, 0.3814], ["Ga", 0.8333, 0.6667, 0.3814], ["Ga", 0.8333, 0.1667, 0.3814], ["N", 0.1667, 0.6667, 0.3675], ["N", 0.3333, 1.0, 0.3675], ["N", 0.1667, 0.1667, 0.3675], ["N", 0.3333, 0.5, 0.3675], ["N", 0.5, 0.8333, 0.3675], ["N", 0.5, 0.3333, 0.3675], ["N", 0.6667, 0.6667, 0.3675], ["N", 0.8333, 1.0, 0.3675], ["N", 0.6667, 0.1667, 0.3675], ["N", 0.8333, 0.5, 0.3675], ["N", 0.0, 0.8333, 0.3675], ["N", 1.0, 0.3333, 0.3675], ["H", 0.3333, 1.0, 0.3455], ["H", 0.1667, 0.1667, 0.3455], ["H", 0.3333, 0.5, 0.3455], ["H", 0.5, 0.8333, 0.3455], ["H", 0.6667, 0.6667, 0.3455], ["H", 0.6667, 0.1667, 0.3455], ["H", 0.8333, 0.5, 0.3455], ["H", 0.0, 0.8333, 0.3455], ["H", 1.0, 0.3333, 0.3455], ["Ga", 0.9989, 0.5034, 0.0004], ["Ga", 0.1657, 0.8405, 0.0001], ["Ga", 0.9959, 0.003, 0.9986], ["Ga", 0.1615, 0.3354, 0.9969], ["Ga", 0.3252, 0.664, 0.9998], ["Ga", 0.3281, 0.1678, 0.9989], ["Ga", 0.498, 0.4979, 0.0015], ["Ga", 0.6615, 0.8314, 0.0026], ["Ga", 0.4971, 0.9966, 0.0009], ["Ga", 0.6606, 0.3289, 0.9999], ["Ga", 0.8339, 0.6668, 0.003], ["Ga", 0.8308, 0.1676, 0.9998], ["N", 0.1644, 0.6718, 0.0142], ["N", 0.3339, 0.0042, 0.0133], ["N", 0.1632, 0.1705, 0.0128], ["N", 0.3296, 0.4986, 0.0127], ["N", 0.4928, 0.829, 0.0147], ["N", 0.4963, 0.3305, 0.0142], ["N", 0.6649, 0.665, 0.015], ["N", 0.8293, 0.0005, 0.0136], ["N", 0.6639, 0.165, 0.0139], ["N", 0.8284, 0.4953, 0.0138], ["N", 0.9981, 0.8384, 0.0145], ["N", 0.9972, 0.335, 0.0133], ["Ga", 0.1667, 0.6678, 0.056], ["Ga", 0.3335, 0.0009, 0.0557], ["Ga", 0.1663, 0.1678, 0.0551], ["Ga", 0.332, 0.4993, 0.0554], ["Ga", 0.4984, 0.8325, 0.0564], ["Ga", 0.4994, 0.3323, 0.056], ["Ga", 0.6664, 0.6662, 0.0568], ["Ga", 0.8338, 0.0006, 0.0559], ["Ga", 0.6667, 0.1666, 0.056], ["Ga", 0.8326, 0.4986, 0.0561], ["Ga", 0.0004, 0.835, 0.0562], ["Ga", 0.0002, 0.3335, 0.0555], ["N", 0.0, 0.5, 0.0699], ["N", 0.1667, 0.8333, 0.0699], ["N", 0.0, 0.0, 0.0699], ["N", 0.1667, 0.3333, 0.0699], ["N", 0.3333, 0.6667, 0.0699], ["N", 0.3333, 0.1667, 0.0699], ["N", 0.5, 0.5, 0.0699], ["N", 0.6667, 0.8333, 0.0699], ["N", 0.5, 0.0, 0.0699], ["N", 0.6667, 0.3333, 0.0699], ["N", 0.8333, 0.6667, 0.0699], ["N", 0.8333, 0.1667, 0.0699], ["Ga", 0.0, 0.5, 0.1121], ["Ga", 0.1667, 0.8333, 0.1121], ["Ga", 0.0, 0.0, 0.1121], ["Ga", 0.1667, 0.3333, 0.1121], ["Ga", 0.3333, 0.6667, 0.1121], ["Ga", 0.3333, 0.1667, 0.1121], ["Ga", 0.5, 0.5, 0.1121], ["Ga", 0.6667, 0.8333, 0.1121], ["Ga", 0.5, 0.0, 0.1121], ["Ga", 0.6667, 0.3333, 0.1121], ["Ga", 0.8333, 0.6667, 0.1121], ["Ga", 0.8333, 0.1667, 0.1121], ["N", 0.1667, 0.6667, 0.1259], ["N", 0.3333, 1.0, 0.1259], ["N", 0.1667, 0.1667, 0.1259], ["N", 0.3333, 0.5, 0.1259], ["N", 0.5, 0.8333, 0.1259], ["N", 0.5, 0.3333, 0.1259], ["N", 0.6667, 0.6667, 0.1259], ["N", 0.8333, 1.0, 0.1259], ["N", 0.6667, 0.1667, 0.1259], ["N", 0.8333, 0.5, 0.1259], ["N", 0.0, 0.8333, 0.1259], ["N", 1.0, 0.3333, 0.1259], ["Ga", 0.1667, 0.6667, 0.1682], ["Ga", 0.3333, 1.0, 0.1682], ["Ga", 0.1667, 0.1667, 0.1682], ["Ga", 0.3333, 0.5, 0.1682], ["Ga", 0.5, 0.8333, 0.1682], ["Ga", 0.5, 0.3333, 0.1682], ["Ga", 0.6667, 0.6667, 0.1682], ["Ga", 0.8333, 1.0, 0.1682], ["Ga", 0.6667, 0.1667, 0.1682], ["Ga", 0.8333, 0.5, 0.1682], ["Ga", 0.0, 0.8333, 0.1682], ["Ga", 1.0, 0.3333, 0.1682], ["N", 0.0, 0.5, 0.182], ["N", 0.1667, 0.8333, 0.182], ["N", 0.0, 0.0, 0.182], ["N", 0.1667, 0.3333, 0.182], ["N", 0.3333, 0.6667, 0.182], ["N", 0.3333, 0.1667, 0.182], ["N", 0.5, 0.5, 0.182], ["N", 0.6667, 0.8333, 0.182], ["N", 0.5, 0.0, 0.182], ["N", 0.6667, 0.3333, 0.182], ["N", 0.8333, 0.6667, 0.182], ["N", 0.8333, 0.1667, 0.182], ["Ga", 0.0, 0.5, 0.2242], ["Ga", 0.1667, 0.8333, 0.2242], ["Ga", 0.0, 0.0, 0.2242], ["Ga", 0.1667, 0.3333, 0.2242], ["Ga", 0.3333, 0.6667, 0.2242], ["Ga", 0.3333, 0.1667, 0.2242], ["Ga", 0.5, 0.5, 0.2242], ["Ga", 0.6667, 0.8333, 0.2242], ["Ga", 0.5, 0.0, 0.2242], ["Ga", 0.6667, 0.3333, 0.2242], ["Ga", 0.8333, 0.6667, 0.2242], ["Ga", 0.8333, 0.1667, 0.2242], ["N", 0.1667, 0.6667, 0.238], ["N", 0.3333, 1.0, 0.238], ["N", 0.1667, 0.1667, 0.238], ["N", 0.3333, 0.5, 0.238], ["N", 0.5, 0.8333, 0.238], ["N", 0.5, 0.3333, 0.238], ["N", 0.6667, 0.6667, 0.238], ["N", 0.8333, 1.0, 0.238], ["N", 0.6667, 0.1667, 0.238], ["N", 0.8333, 0.5, 0.238], ["N", 0.0, 0.8333, 0.238], ["N", 1.0, 0.3333, 0.238], ["H", 0.3333, 1.0, 0.2601], ["H", 0.1667, 0.1667, 0.2601], ["H", 0.3333, 0.5, 0.2601], ["H", 0.5, 0.8333, 0.2601], ["H", 0.6667, 0.6667, 0.2601], ["H", 0.6667, 0.1667, 0.2601], ["H", 0.8333, 0.5, 0.2601], ["H", 0.0, 0.8333, 0.2601], ["H", 1.0, 0.3333, 0.2601], ["Ta", 0.4042, 0.3813, 0.6776], ["O", 0.2882, 0.6101, 0.7818], ["O", 0.1498, 0.8656, 0.9612], ["O", 0.0214, 0.8651, 0.7499], ["Ta", 0.0906, 0.1245, 0.8116], ["O", 0.2872, 0.776, 0.8627], ["O", 0.4808, 0.5443, 0.789], ["O", 0.0044, 0.8192, 0.9147], ["O", 0.1609, 0.0096, 0.7995], ["O", 0.2768, 0.576, 0.9033], ["O", 0.3567, 0.3181, 0.7459], ["Ga", 0.3514, 0.0276, 0.6617], ["O", 0.1873, 0.3114, 0.7999], ["O", 0.5073, 0.821, 0.9076], ["Ga", 0.1419, 0.0117, 0.9352], ["O", 0.5429, 0.9038, 0.8565], ["Ga", 0.7005, 0.211, 0.8178], ["O", 0.8979, 0.0295, 0.8135], ["Ga", 0.731, 0.4082, 0.7419], ["O", 0.04, 0.5498, 0.6423], ["O", 0.4863, 0.9891, 0.6465], ["O", 0.3223, 0.994, 0.7555], ["O", 0.7617, 0.1898, 0.8519], ["Ga", 0.1839, 0.6555, 0.8305], ["O", 0.0914, 0.1256, 0.9108], ["Ga", 0.9004, 0.5259, 0.8148], ["O", 0.7387, 0.3599, 0.6437], ["O", 0.462, 0.2618, 0.695], ["O", 0.1534, 0.1464, 0.8492], ["O", 0.0024, 0.0349, 0.9593], ["Ga", 0.5212, 0.5182, 0.7474], ["O", 0.0258, 0.6844, 0.686], ["Ga", 0.4057, 0.942, 0.8358], ["O", 0.5035, 0.5985, 0.8656], ["Ta", 0.0961, 0.5356, 0.7632], ["Ga", 0.9505, 0.9607, 0.7314], ["O", 0.1757, 0.7255, 0.7484], ["O", 0.1365, 0.4129, 0.7422], ["O", 0.9594, 0.9422, 0.645], ["Ga", 0.6541, 0.1451, 0.9436], ["O", 0.2785, 0.0511, 0.9062], ["O", 0.5675, 0.2226, 0.7468], ["O", 0.1871, 0.8611, 0.6463], ["Ga", 0.6246, 0.8639, 0.728], ["O", 0.6006, 0.1282, 0.9056], ["O", 0.3375, 0.693, 0.643], ["Ga", 0.7674, 0.9963, 0.7862], ["O", 0.3855, 0.0813, 0.857], ["O", 0.5166, 0.6861, 0.7412], ["O", 0.5184, 0.9786, 0.9612], ["Ga", 0.971, 0.8056, 0.6688], ["O", 0.6311, 0.7921, 0.9637], ["Ga", 0.4926, 0.8327, 0.6644], ["O", 0.6469, 0.9167, 0.6907], ["O", 0.4811, 0.4787, 0.6438], ["Ta", 0.4174, 0.7075, 0.8745], ["O", 0.0612, 0.8602, 0.8588], ["Ta", 0.1317, 0.8503, 0.7778], ["Ta", 0.1368, 0.5093, 0.931], ["Ga", 0.0065, 0.7023, 0.944], ["O", 0.2962, 0.5781, 0.8393], ["O", 0.0515, 0.4976, 0.8032], ["O", 0.1336, 0.3582, 0.9577], ["O", 0.6647, 0.6768, 0.912], ["Ta", 0.867, 0.4901, 0.67], ["O", 0.2596, 0.8238, 0.8091], ["Ga", 0.8012, 0.9372, 0.6668], ["O", 0.0096, 0.5934, 0.8492], ["O", 0.5297, 0.4915, 0.9619], ["O", 0.3317, 0.7605, 0.6924], ["O", 0.3153, 0.6632, 0.9593], ["Ga", 0.4622, 0.1601, 0.8921], ["O", 0.5026, 0.5144, 0.7033], ["Ga", 0.6801, 0.6657, 0.9485], ["O", 0.0533, 0.617, 0.9112], ["Ta", 0.9802, 0.6972, 0.8802], ["O", 0.9851, 0.1512, 0.7087], ["O", 0.0209, 0.5469, 0.9615], ["O", 0.7605, 0.4382, 0.7023], ["O", 0.2216, 0.3354, 0.6938], ["O", 0.5175, 0.3484, 0.9037], ["Ga", 0.5502, 0.0684, 0.7699], ["O", 0.8366, 0.6666, 0.963], ["Ga", 0.1999, 0.0337, 0.8691], ["O", 0.9847, 0.6923, 0.7944], ["Ga", 0.1862, 0.6975, 0.6641], ["O", 0.7863, 0.9364, 0.7489], ["O", 0.3223, 0.1812, 0.9589], ["Ga", 0.3159, 0.4873, 0.8082], ["O", 0.5072, 0.9271, 0.7424], ["Ta", 0.9666, 0.1636, 0.9283], ["O", 0.346, 0.0023, 0.7009], ["O", 0.6466, 0.8323, 0.6427], ["Ga", 0.4822, 0.7116, 0.7791], ["Ga", 0.6112, 0.5447, 0.8855], ["O", 0.1849, 0.1, 0.7201], ["O", 0.743, 0.15, 0.7816], ["Ga", 0.4861, 0.8061, 0.9453], ["Ta", 0.3767, 0.1553, 0.729], ["O", 0.8436, 0.6445, 0.6471], ["O", 0.8205, 0.1683, 0.9594], ["O", 0.8712, 0.1331, 0.6502], ["O", 0.7309, 0.3855, 0.8114], ["O", 0.5109, 0.0817, 0.8082], ["Ta", 0.0267, 0.2676, 0.6745], ["O", 0.1532, 0.3323, 0.6434], ["O", 0.7904, 0.5901, 0.8744], ["O", 0.0093, 0.3421, 0.9122], ["O", 0.6249, 0.2863, 0.9597], ["O", 0.9663, 0.3879, 0.6846], ["Ga", 0.4861, 0.3252, 0.9436], ["Ga", 0.6833, 0.0522, 0.8778], ["O", 0.809, 0.0608, 0.9059], ["O", 0.8818, 0.8688, 0.6953], ["O", 0.91, 0.454, 0.7528], ["O", 0.5889, 0.8711, 0.7966], ["Ta", 0.1574, 0.2539, 0.7364], ["Ga", 0.3301, 0.8555, 0.7254], ["O", 0.6837, 0.5302, 0.7539], ["O", 0.3391, 0.1728, 0.6462], ["O", 0.0427, 0.1204, 0.7628]]}, "definitions": "The barrier for holes is the channel's valence edge less the insulator's, and that for electrons is the insulator's conduction edge less the channel's. By our own rule, the glass's valence edge passes over one filled level for every 20 anions, which in oxides usually puts it 0.2 to 0.7 eV under the highest, and with nitrogen can put it further. Its conduction edge passes over up to as many empty levels that are spread over fewer than ten atoms.", "notes_on_the_results": {"known_limit": "Against 12 measured cases on GaN and SiC, ten of this method's conduction edges were within about 0.8 eV, as often high as low. MgO's was about 3 eV too low, and that of an oxide of Al and Ti 1.5 eV too high. So a change in the barrier for electrons between insulators was no better than predicting none. "}, "run_times": ["r²SCAN and HSE06 on the channel's crystal (4 atoms): 11 s on 16 vCPUs (Intel Xeon).", "melt, quench and vibrations of the glass with PET-MAD, 6 runs (112 atoms): 1,640 to 2,777 s each on 4 vCPUs (AMD EPYC).", "r²SCAN relaxation of the glass in the DFT code, 6 runs (112 atoms): 153 to 510 s each on 16 vCPUs (AMD EPYC, Intel Xeon).", "levels of the glass in the DFT code, once with HSE06 and twice with dielectric-dependent PBE0, 6 runs (112 atoms): 334 to 880 s each on 16 vCPUs (AMD EPYC, Intel Xeon).", "melt and quench of the insulator on the channel with PET-MAD, 10 runs (289 atoms): 1,078 to 2,201 s each on 16 vCPUs (AMD EPYC).", "r²SCAN relaxation of the stack in the DFT code, 10 runs (379 atoms): 323 to 962 s each on 16 vCPUs (AMD EPYC, Intel Xeon)."]}